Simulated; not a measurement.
{"formula": "PdAuZn4", "space_group": "C2/m", "property": "Mössbauer parameters", "of": {"nucleus": "197Au"}, "method": {"name": "r²SCAN", "program": "dft", "known_error": "Those of linear gold(I) were 11 to 38% too small, and those of square-planar gold(III) up to 1.9 mm/s off, most of all where the measured one is near zero."}, "notes": ["Spin–orbit coupling is left out, which can move the gradients at and beside Au. In our tests it moved some heavy elements' by next to nothing, and Bi's in Bi₂Se₃ by over half.", "Where the asymmetry is near 1, the signs and Vzz's axis say little.", "The line was fitted to shifts from −1.47 to +2.45 mm/s, so one outside that range may be further off."], "values": {"sites": {"Au": {"isomer_shift_mm_per_s": null, "quadrupole_splitting_mm_per_s": 0.52, "Vzz_1e21_V_per_m2": 4.38, "asymmetry": 0.84, "Vzz_axis": "towards a neighbouring Pd"}}}, "structure": {"cell": {"a": 5.316, "b": 7.234, "c": 5.31, "beta": 113.73}, "sites": [["Pd", "2a", 0, 0, 0], ["Au", "2d", 0, 0.5, 0.5], ["Zn", "8j", 0.2471, 0.3095, 0.2417]], "relaxed_in": "r²SCAN", "starting_structure": "a calculated one from the Alexandria database"}, "ground_state": {"method": "r²SCAN", "program": "dft", "energy_above_hull_meV_per_atom": 101, "magnetic_order": "none"}, "notes_on_the_results": {"notes": ["The parameters are for atoms at rest. Velocities are for the γ ray of 77.3 keV. The splitting has the sign of eQVzz, for the ground level's tabulated quadrupole moment Q of +547 mb (Stone, IAEA, INDC(NDS)-0833, 2021).", "At Au the isomer shift comes out as +3.32 mm/s.", "By Löwdin's projections in the DFT code, Au's d orbitals hold 9.77 electrons, and dxy + dx²−y² − (dxz + dyz)/2 − dz² is −0.02, with z along the axis of Vzz. These counts move charge from anions to cations, so they compare only between sites with like neighbours, and to about 0.03 electron. A positive imbalance makes Vzz more positive, but uneven p orbitals, which aren't counted, often outweigh it.", "The isomer shift is against a source in Pt, from the density at the nucleus by a straight line that is fitted to the measured shifts of 12 sites. It misses those by nearly a fifth of their range, so the shift isn't given as a value."]}, "run_times": {"this_property": ["r²SCAN single point with electric field gradients (6 atoms, 4,536 k-points): 22 s on 16 vCPUs (Intel Xeon).", "r²SCAN single point with electric field gradients on a coarser k-mesh as a check (6 atoms, 2,156 k-points): 32 s on 4 vCPUs (Intel Xeon).", "r²SCAN single point (6 atoms, 1,089 k-points): 76 s on 4 vCPUs (Intel Xeon).", "Together these used 13 vCPU-minutes."]}}